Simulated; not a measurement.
{"formula": "Pd2Zn13", "space_group": "C2/m", "property": "electric field gradients and quadrupole couplings", "method": {"name": "r²SCAN", "program": "our DFT code", "known_error": "In our tests on 74 crystals, 83 quadrupole couplings of various elements lay typically 10% from the measured ones, and within 25% four times in five, though small ones can be far off."}, "notes": ["The gradients are for atoms at rest. Vzz is the tensor's principal value of largest size. A coupling is the size of eQVzz/h, for the isotope's tabulated quadrupole moment Q (Stone, IAEA, INDC(NDS)-0833, 2021). A site's number counts its element's sites in the structure's order.", "The gradient at Pd is what is left of large parts that cancel. In our repeats of gradients over 0.3 × 10²¹ V/m² that passed our other checks, our DFT code's and VASP's sizes differed by over a quarter at 3 of 36 sites of Pd and 12 of 55 of Pt."], "caution": "Some of these results are doubtful; see the notes after them.", "structure": {"cell": {"a": 6.602, "b": 8.094, "c": 8.67, "beta": 112.22}, "sites": [["Pd", "4i", 0.2533, 0, 0.3562], ["Zn", "2a", 0, 0, 0], ["Zn", "4i", 0.1461, 0, 0.6469], ["Zn", "4i", 0.4301, 0, 0.122], ["Zn", "8j", 0.0705, 0.2865, 0.3802], ["Zn", "8j", 0.1995, 0.2639, 0.1299]], "relaxed_in": "r²SCAN", "starting_structure": "a calculated one from the Alexandria database"}, "values": {"sites": {"Pd": {"Vzz_1e21_V_per_m2": -1.19, "asymmetry": 0.47, "isotope": "105Pd", "quadrupole_coupling_size_MHz": 19.0, "highest_NQR_line_MHz": 5.49}, "Zn1": {"Vzz_1e21_V_per_m2": 6.0, "asymmetry": 0.11, "Vzz_axis": "at 90° to its shortest bond (to Zn)", "isotope": "67Zn", "quadrupole_coupling_size_MHz": 17.7, "highest_NQR_line_MHz": 5.29}, "Zn2": {"Vzz_1e21_V_per_m2": -2.41, "asymmetry": 0.15, "Vzz_axis": "towards a neighbouring Pd", "isotope": "67Zn", "quadrupole_coupling_size_MHz": 7.1, "highest_NQR_line_MHz": 2.12}, "Zn3": {"Vzz_1e21_V_per_m2": -1.72, "asymmetry": 0.85, "Vzz_axis": "at 53° to its shortest bond (to Zn)", "isotope": "67Zn", "quadrupole_coupling_size_MHz": 5.06, "highest_NQR_line_MHz": 1.37}, "Zn4": {"Vzz_1e21_V_per_m2": -3.19, "asymmetry": 0.72, "Vzz_axis": "at 71° to its shortest bond (to Zn)", "isotope": "67Zn", "quadrupole_coupling_size_MHz": 9.4, "highest_NQR_line_MHz": 2.6}, "Zn5": {"Vzz_1e21_V_per_m2": 3.87, "asymmetry": 0.57, "Vzz_axis": "at 52° to its shortest bond (to Zn)", "isotope": "67Zn", "quadrupole_coupling_size_MHz": 11.4, "highest_NQR_line_MHz": 3.24}}}, "ground_state": {"method": "r²SCAN", "program": "our DFT code", "energy_above_hull_meV_per_atom": 67, "magnetic_order": "none"}, "notes_on_the_results": {"notes": ["At Pd, a coarser mesh of k-points may change the gradient by up to a quarter, or by 0.04 × 10²¹ V/m² where it is small.", "Where the asymmetry is near 1, Vzz's sign and axis say little."]}, "run_times": {"this_property": ["Our DFT code, r²SCAN single point with electric field gradients, 2 runs (15 atoms): 36 s (960 k-points) and 41 s (420 k-points) on 16 vCPUs (Intel Xeon)."]}}